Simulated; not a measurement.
{"formula": "V12Al3C8", "space_group": "P6_3/mcm", "property": "Bader charges", "method": {"name": "r²SCAN, with Bader's analysis of the density", "program": "our DFT code", "known_error": "In our tests on over 100 crystals, our DFT code's and VASP's mean charges of an element differed by 0.01 e in the median, and by about 0.3 e at most, in perchlorates, where our DFT code's match a calculation with all the electrons."}, "notes": ["Sites are numbered by element in the order of the structure's list, and are given only where an element's atoms differ by 0.05 e or more.", "A Bader charge is not an oxidation state: in a salt it's usually smaller, and in an alloy it also counts how the atoms share the space.", "Our own script averages the atoms' charges, and gives any maximum of the density on a bond between two like atoms of a non-metal or metalloid to those atoms.", "Electrons between the atoms, as in an electride, count as an atom's unless the density has a maximum there."], "values": {"mean_charges_e": {"V": 1.22, "Al": -0.26, "C": -1.74}, "charges_of_unlike_sites_e": {"V1": 1.08, "V2": 1.0, "V3": 1.42}, "mean_basin_volumes_Å3": {"V": 9.5, "Al": 16.6, "C": 10.6}}, "structure": {"cell": {"a": 5.035, "c": 22.597}, "sites": [["V", "4e", 0, 0, 0.1527], ["V", "8h", "1/3", "2/3", 0.1561], ["V", "12k", 0.3551, 0, 0.0545], ["Al", "6g", 0.3289, 0, 0.25], ["C", "4d", "1/3", "2/3", 0], ["C", "12k", 0.3332, 0, 0.6065]], "relaxed_in": "r²SCAN", "starting_structure": "a calculated one from the Materials Project"}, "ground_state": {"method": "r²SCAN", "program": "our DFT code", "energy_above_hull_meV_per_atom": 0, "magnetic_order": "none"}, "run_times": {"this_property": ["Our DFT code, r²SCAN single point with Bader charges (46 atoms, 300 k-points): 41 s on 16 vCPUs (AMD EPYC)."]}}